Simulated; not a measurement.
{"formula": "PbTaSe2", "space_group": "P-6m2", "property": "relaxed structure and ground state", "method": {"name": "LAK", "program": "VASP 6.6.1", "in_general": "The crystal is relaxed with density functional theory in VASP, a plane-wave PAW code, using LAK, a meta-GGA functional, with spin. DFT starts from a learned potential's guess (PET-MAD or PET-OMat) where that lies near the starting structure, and from the starting structure too where the guess goes far. A few collinear magnetic orders are tried wherever a moment survives, and the relaxation keeps the starting symmetry unless such an order lowers it. All this is at 0 K, for perfectly ordered crystals, without zero-point energy, spin–orbit coupling, a Hubbard U or long-range dispersion forces. VASP gives the energies, forces and stresses, and our own optimiser moves the atoms and the cell, with the stress corrected for the finite cutoff."}, "values": {"volume_Å3_per_atom": 25.96, "density_g_per_cm3": 8.73, "formation_energy_eV_per_atom": -0.71, "band_gap_eV": 0.0, "magnetic_order": "none"}, "structure": {"cell": {"a": 3.53, "c": 9.62}, "sites": [["Pb", "1a", 0, 0, 0], ["Ta", "1d", "1/3", "2/3", 0.5], ["Se", "2g", 0, 0, 0.3289]], "relaxed_in": "LAK", "starting_structure": "a measured one from the Crystallography Open Database", "before_relaxation": {"space_group": "P-6m2", "cell": {"a": 3.44, "c": 9.35}, "sites": [["Pb", "1a", 0, 0, 0], ["Ta", "1d", "1/3", "2/3", 0.5], ["Se", "2g", 0, 0, 0.31]]}}, "measured": ["Measured at an unlisted temperature: a = 3.440 Å and c = 9.350 Å (Physica B and C (Netherland) 99, 121, 1980; COD 1537921). The relaxed volume is 8.3% larger. In the measured cell, the relaxed fractional coordinates put every atom within 0.18 Å of its measured place. One Pb atom's 2 nearest Se in the measured crystal lie at a mean of 2.90 Å, and in the relaxed one the same atoms lie at a mean of 3.16 Å. Either the calculation or the measurement may be at fault, since published coordinates are often much less sure than the cell."], "notes_on_the_results": {"notes": ["Relaxed PbTaSe₂: space group P-6m2, 4 atoms in the primitive cell, 25.96 Å³ per atom, 8.73 g/cm³", "Neighbours: Pb has 2 Se at 3.16 Å (180° apart) and 6 Pb at 3.53 Å. Ta has 6 Se at 2.62 Å and 6 Ta at 3.53 Å [TaSe₆ trigonal prism]. Se has 3 Ta at 2.62 Å and 1 Pb at 3.16 Å.", "DFT ends in this structure from the starting structure.", "Formation energy: −0.710 eV per atom, from fcc Pb (space group Fm-3m), bcc Ta (space group Im-3m) and trigonal Se (space group P3_121).", "Magnetism: no moments. Weak ones appear on a coarse mesh of k-points, but not on the finest.", "Band gap (LAK): none, so it is a metal. The density of states at the Fermi level, averaged over about 0.1 eV, is 0.47 per eV per atom."]}, "run_times": {"this_calculation": ["VASP, LAK single point, 4 runs (4 atoms, light settings): from 50 s (54 k-points, spin-polarised) to 1.9 min (324 k-points, spin-polarised) on 4 vCPUs (AMD EPYC), summing to 4.9 min.", "The learned potential PET-OMat, finite-difference Hessian to precondition DFT's relaxation, 6 runs (4 atoms): 7 to 9 s each on 4 vCPUs (Intel Xeon), summing to 48 s.", "VASP, LAK relaxation, with its SCF unconverged, 2 runs (4 atoms, 324 k-points, spin-polarised): 2.3 min each on 16 vCPUs.", "VASP, check of an input that wasn't run, unfinished: 2 s on 16 vCPUs (AMD EPYC).", "VASP, LAK relaxation, 2 runs (4 atoms, spin-polarised): 7.3 min (243 k-points, 3 steps) and 10 min (147 k-points, 5 steps) on 4 vCPUs (AMD EPYC).", "VASP, LAK relaxation, 3 runs (4 atoms, 1,350 k-points): from 4.3 min (3 steps) to 10 min (spin-polarised, 3 steps) on 16 vCPUs, summing to 24 min.", "VASP, LAK single point with band energies (4 atoms, 484 k-points, bands at 120 k-points): 3.1 min on 4 vCPUs (Intel Xeon).", "Together these used 9.3 vCPU-hours."]}}